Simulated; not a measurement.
{"formula": "InGaMoO6", "space_group": "P4_2nm", "property": "band gap under pressure", "method": {"name": "r²SCAN, from cells of slightly less and more volume with the shape and atoms relaxed, at 0 K", "program": "dft", "known_error": "In our tests of r²SCAN on nine mostly stiff crystals without moments, the gap's dE/d ln V was on average 1.0 eV from the measured one and its dE/dP 7 meV per GPa, though a soft crystal's error per GPa can be many times that."}, "notes": ["The remaining notes are on the crystal's structure and ground state.", "The gap in r²SCAN is typically 20 to 30% too narrow, by our tests."], "caution": "Some of these results are doubtful; see the notes after them.", "structure": {"cell": {"a": 4.695, "c": 9.202}, "sites": [["In", "2a", 0, 0, 0], ["Ga", "2a", 0, 0, 0.3291], ["Mo", "2a", 0, 0, 0.6673], ["O", "4c", 0.1814, 0.1814, 0.4991], ["O", "4c", 0.204, 0.204, 0.8079], ["O", "4c", 0.2099, 0.2099, 0.1751]], "relaxed_in": "r²SCAN", "starting_structure": "a calculated one from the Alexandria database"}, "values": {"gap_slope_with_pressure_meV_per_GPa": 4.1, "gap_slope_with_log_volume_eV": -0.83, "least_direct_gap_slope_with_log_volume_eV": -0.83, "hydrostatic_bulk_modulus_GPa": 201}, "ground_state": {"method": "r²SCAN", "program": "dft", "energy_above_hull_meV_per_atom": 91, "band_gap_eV": 1.43, "magnetic_order": "none"}, "notes_on_the_results": {"notes": ["With 2% less and more volume (steps of 0.02 in ln V), and the shape and atoms relaxed, the pressure changes by +4.24 and −3.81 GPa, which is a bulk modulus of 201 GPa. Each 1% of volume changes a by 0.38% and c by 0.23%.", "The r²SCAN gap changes by +18 meV when squeezed and by −15 meV when stretched, so dE/d ln V is −0.83 eV and dE/dP is 4.1 meV per GPa.", "The gap stays direct, so the least direct gap has nearly the same slope.", "A slope of under 1 eV in the volume is within the method's error, so even its sign is unsure."]}, "run_times": {"this_property": ["r²SCAN relaxation in a fixed cell, 5 runs (18 atoms, 192 k-points): from 9 s (2 steps) to 22 s (6 steps) on 16 vCPUs, summing to 82 s.", "r²SCAN single point with band energies, 3 runs (18 atoms, 75 k-points, bands at 30 k-points): 15 to 17 s each on 4 vCPUs, summing to 47 s.", "Together these used 25 vCPU-minutes."]}}